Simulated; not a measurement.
{"formula": "HfVIrAl", "space_group": "F-43m", "property": "orbital make-up of the electronic states", "method": {"name": "r²SCAN, with Löwdin's projections of the states", "program": "our DFT code", "known_error": "In our tests on 61 crystals, our DFT code and VASP agreed within 0.05 eV on a centre and 1 point on a share nine times in ten, but another choice of orbitals often changes a share by 10 to 60% of itself, and typically moves a centre by 0.1 eV, or by 0.3 for an early metal's d and 0.7 for a metal's p."}, "notes": ["Our DFT code projects the states on free atoms' orbitals, made orthogonal by Löwdin's method, and our own script averages over energy, so counts and shares are approximate.", "A shell's centre is the mean energy of the middle 80% of its filled states, over all its element's atoms, and its marks are the means around their 10% and 90% points. Its count includes its share of the bonds, so a formally empty shell has one too.", "The shares of the highest filled and the lowest empty state are means over any states that are degenerate with them. Those within 0.3 eV can differ, since a flatter band nearby can outweigh that state.", "The rest of the states lies in shells that aren't named, such as most elements' outer s, or in no orbital, as between the atoms. Most metals' empty p shells aren't projected on, so their neighbours' counts and shares take in part of that weight.", "These states are calculated without spin–orbit coupling, which would split Hf 5d and Ir 5d.", "The remaining notes are on the crystal's structure and ground state.", "In an intermetallic compound, boride, carbide or silicide of a transition metal, the gap in r²SCAN can be too wide as well as too narrow.", "r²SCAN can choose the wrong magnetic order, or give one to a crystal that really has none."], "structure": {"cell": {"a": 6.33}, "sites": [["Hf", "4a", 0, 0, 0], ["V", "4c", 0.25, 0.25, 0.25], ["Ir", "4d", 0.75, 0.75, 0.75], ["Al", "4b", 0.5, 0.5, 0.5]], "relaxed_in": "r²SCAN", "starting_structure": "a calculated one from the Alexandria database"}, "values": {"filled_shells": {"Hf 5d": {"electrons_per_atom": 3.2, "centre_eV": -2.94, "lower_mark_eV": -5.7, "upper_mark_eV": -1.0}, "V 3d": {"electrons_per_atom": 3.9, "centre_eV": -1.79, "lower_mark_eV": -4.2, "upper_mark_eV": -0.9}, "Ir 5d": {"electrons_per_atom": 8.0, "centre_eV": -3.44, "lower_mark_eV": -4.9, "upper_mark_eV": -1.8}, "Al 3p": {"electrons_per_atom": 2.5, "centre_eV": -3.41, "lower_mark_eV": -6.1, "upper_mark_eV": -1.1}}, "shares_within_0.3_eV_of_the_valence_band_top_percent": {"V 3d": 38, "Hf 5d": 33, "Ir 5d": 17, "Al 3p": 3, "the rest": 10}, "shares_within_0.3_eV_of_the_conduction_band_bottom_percent": {"V 3d": 51, "Hf 5d": 26, "Ir 5d": 6, "Al 3p": 4, "the rest": 13}, "shares_of_the_highest_filled_state_percent": {"Hf 5d": 41, "V 3d": 31, "Ir 5d": 16, "the rest": 12}, "shares_of_the_lowest_empty_state_percent": {"V 3d": 48, "Hf 5d": 30, "Al 3p": 6, "Ir 5d": 2, "the rest": 14}, "other_spins_edge_below_the_valence_band_top_eV": 0.58, "other_spins_edge_above_the_conduction_band_bottom_eV": 0.33, "top_and_bottom_have_opposite_spins": true}, "ground_state": {"method": "r²SCAN", "program": "our DFT code", "energy_above_hull_meV_per_atom": 0, "magnetic_order": "ferromagnetic"}, "notes_on_the_results": {"notes": ["Energies are from the valence-band top, and states are counted down to −12 eV, or −17 for Hf 5d, V 3d and Al 3p. A shell may have gaps between its marks, so its centre is a mean and needn't be a level. Weight in a distant band can pull a mark far out, and the centre too."]}, "run_times": {"this_property": ["Our DFT code, r²SCAN single point with density of states (4 atoms, 8×8×8 k-mesh, 15×15×15 k-mesh for the density of states, spin-polarised): 31 s on 4 vCPUs (AMD EPYC)."]}}